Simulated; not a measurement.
{"formula": "Cs2AgF4", "space_group": "I4/mmm", "property": "magnetic ground state among collinear orders", "method": {"name": "r²SCAN", "program": "dft", "known_error": "On oxides and halides that come out as metals without a U in our tests, it told rightly whether a magnet has a net moment or is an antiferromagnet in 25 of 44, and gave moments to 32 of 38 that have no magnetic order. Its competing phases and elements may have used one too. Put on one zero, their energies agreed within 0.13 meV per atom in nine of ten, but about one magnetic run in fifty ended in another state."}, "notes": ["The moments are spins alone, and a site's is that within a sphere whose radius is about 0.4 of its atom's shortest bond.", "A label such as F1 counts that element's sites, in the structure's order.", "A real form can lie above another if it is made at high pressure or temperature. DFT can also misrank two forms, as r²SCAN puts rutile above anatase, and hcp Co above bcc.", "Without a U, r²SCAN can turn an insulating oxide or halide with moments into a metal.", "r²SCAN can give a metal moments that are too large, or that the real one lacks, and can choose the wrong order."], "caution": "Some of these results are doubtful; see the notes after them.", "values": {"magnetic_order": "ferromagnetic", "kind_of_order_is_decided_in_this_method": false, "net_moment_μB_per_formula_unit": 1.0, "magnetisation_T": 0.08, "site_moments_μB": {"Ag": 0.56, "F1": 0.12, "F2": 0.11}, "spin_polarisation_at_fermi_level_percent": -96, "whole_band_gap_of_the_insulating_spin_eV": 4.16, "list_of_orders": [{"order": "parallel spins", "energy_meV_per_magnetic_atom": 0}, {"order": "spins opposed in none of the Ag–Ag pairs at 4.50 Å and all at 7.88 Å", "energy_meV_per_magnetic_atom": 0.0}, {"order": "spins opposed in 1/4 of the Ag–Ag pairs at 4.50 Å and 3/4 at 7.88 Å", "energy_meV_per_magnetic_atom": 7.0}, {"order": "spins opposed in half of the Ag–Ag pairs at 4.50 Å and half at 7.88 Å (0.4 μB on Ag)", "energy_meV_per_magnetic_atom": 45}, {"order": "spins opposed in all of the Ag–Ag pairs at 4.50 Å and half at 7.88 Å (0.4 μB on Ag)", "energy_meV_per_magnetic_atom": 69}]}, "measured": ["Measured on Cs2AgF4 (Cmce): saturation moment per atom 0.1286 μB (saturation magnetization).", "Measured on Cs2AgF4 (K2NiF4-type layered perovskite, Cmce): saturation moment per atom 0.1143 μB (powder, 5 K, field-magnetization scan)."], "structure": {"cell": {"a": 4.501, "c": 14.425}, "sites": [["Cs", "4e", 0, 0, 0.3564], ["Ag", "2a", 0, 0, 0], ["F", "4c", 0, 0.5, 0], ["F", "4e", 0, 0, 0.1485]], "relaxed_in": "r²SCAN", "starting_structure": "a calculated one from the Materials Project"}, "ground_state": {"method": "r²SCAN", "program": "dft", "energy_above_hull_meV_per_atom": 12}, "notes_on_the_results": {"notes": ["By their coarse meshes of k-points, the list's energies can be several meV off.", "The polarisation is averaged over about 0.1 eV, and is negative since it favours the minority spin.", "The crystal lies 12 meV per atom above another structure of this formula, one from the Materials Project in space group Cmce.", "The magnetic order is undecided, since the lowest states are too close to rank with confidence. One of them has opposed spins and no net moment, and the values are for another. The pairs that F bridges at over 140° are Ag–F–Ag at 4.50 Å (180°).", "This is the lowest state found from six collinear starts. The list's distances and energies, per Ag, are from rougher runs with fewer k-points, on the structure relaxed from parallel spins. With the full k-points, and relaxed only where that promised a gain, the best other state lies 0.1 meV per Ag higher. The list leaves out the state without moments, which lies at +100.", "The Ag ions lie on a symmetry axis and, by a rough count from the net moment, may have their d level partly filled, and no run started from a Jahn–Teller distortion that alternates from ion to ion. So r²SCAN could have missed a gap that needs such a distortion, or an order of the orbitals or charges.", "It is a half-metal, with its gap in the majority spin."]}}